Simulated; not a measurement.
{"material": "amorphous Ti₀.₈Si₀.₂O₂ on SiGe", "family": "amorphous insulators on silicon, germanium and other cubic channels", "design": {"channel": "SiGe", "host": "Ti", "guest": "Si", "share": 0.2, "nitrogen": 0}, "what": "one periodic stack of amorphous Ti₀.₈Si₀.₂O₂ and SiGe(001), with two interfaces", "formula": "Ti32Ge44O96Si52", "method": "A stack is periodic, with two abrupt interfaces on SiGe(001), and has no native oxide, interlayer, hydrogen or fixed charge. The insulator has just enough extra anions to take the electrons of the faces' cut bonds. The channel is an unstrained, ordered cell of eight atoms, and not a random alloy. The insulator was melted and quenched between the faces by the learned potential PET-MAD, with every mass set to 25 u, under restraints that keep the channel whole, its back bonds free of anions, the anions apart and the film unpolarised. Then r²SCAN relaxed it for up to about eight steps at one k-point, with the channel's inner planes held, and lined up the two sides by the potentials at their atoms. The insulator's edges are medians over 6 cells of the glass alone, which PET-MAD quenched and r²SCAN relaxed. They are from PBE0 with 1/ε∞ of exact exchange, in one snapshot of PET-MAD's zero-point and 300 K vibrations. The channel's edges are HSE06's at r²SCAN's lattice, with the valence edge raised as spin–orbit coupling raises r²SCAN's. The code is our DFT code, but for the channel's lattice and spin–orbit shift and the glass's ε∞, which are VASP's.", "check_against_measurements": {"summary": "This method failed its check, against internal photoemission from one group on 12 channels and photoemission from seven groups on silicon. Between channels, a change in the insulator's conduction edge over the channel's valence edge was 0.68 eV off (root mean square), where 0.5 was allowed and predicting no change gives 0.70. A change of insulator was 0.69 eV off for electrons, against 0.64, and 0.87 for holes, against 0.92. Without silica, both were about twice as far off as predicting no change. Against internal photoemission, the conduction edges of insulators other than silica lay 0.5 eV too low on silicon, on average, and 0.5 eV too high on germanium. Barriers for holes were 0.7 eV too high on average, and Al₂O₃'s and HfO₂'s on silicon 0.9 to 2.3 eV too high. Nine of the alloy channels weren't compared, SiGe among them. The channel's gap, which the barrier for electrons subtracts, is unchecked, as are the density, the permittivity and the bonds.", "properties": {}}, "caveats": ["The potential feels no long-range field, and it sets where the ions near the interface end up, and so the interface's dipole. Melting eight pairs again in r²SCAN moved their mean barriers by up to 0.7 eV, and the standard errors leave that out.", "A stack has a gap if r²SCAN gives it over 0.3 eV at its one k-point. The others are averaged in, and the mean is unsound if they are the majority.", "By our own rule, a cell is partly crystallised if its cations' strongest Bragg peak is over half a perfect crystal's. Glassy ones have 0.15 to 0.4 of it, and some lie between.", "The hybrid's gaps of these glasses can miss those of real films by about 2 eV either way. Silica's is 9.9 eV against a measured 8.9 (Afanas'ev and Stesmans, 2000)."], "this_stack": {"electron_barrier_ev": 0.825, "hole_barrier_ev": 3.551, "r2scan_gap_at_one_k_point_ev": 0.445}, "mean_of_all_stacks": {"electron_barrier_ev": 0.762, "hole_barrier_ev": 3.614, "percent_with_a_gap": 100.0}, "partly_crystallised": false, "strongest_bragg_peak_of_the_cations": 0.218, "mean_atom_of_the_channel_faces": {"bonds_to_insulator_anions": 1.938, "bonds_to_insulator_cations": 0.062, "bonds_along_the_face": 0.0, "share_with_under_four_bonds": 0.125}, "largest_force_left_ev_angstrom": 0.679, "quench_ps": 13.8, "structure_from_learned_potential": {"lattice_angstrom": [[11.106, 0.0, 0.0], [0.0, 11.106, 0.0], [0.0, 0.0, 32.363]], "sites_fractional": [["Si", 0.9892, 0.969, 0.428], ["Ge", 0.2548, 0.2967, 0.4245], ["Si", 0.922, 0.4956, 0.4438], ["Ge", 0.2587, 0.7582, 0.4291], ["Si", 0.451, 0.9869, 0.4355], ["Ge", 0.7686, 0.2607, 0.4267], ["Si", 0.482, 0.4837, 0.4341], ["Ge", 0.7682, 0.7777, 0.4211], ["Si", 0.1061, 0.3977, 0.3835], ["Ge", 0.3681, 0.1323, 0.3881], ["Si", 0.1207, 0.8674, 0.384], ["Ge", 0.382, 0.6183, 0.3871], ["Si", 0.6165, 0.3767, 0.3878], ["Ge", 0.8874, 0.1189, 0.3864], ["Si", 0.6055, 0.8904, 0.3904], ["Ge", 0.8824, 0.6175, 0.3848], ["Si", 0.0072, 0.2515, 0.3432], ["Ge", 0.2451, 0.0021, 0.3439], ["Si", 0.003, 0.7456, 0.342], ["Ge", 0.2471, 0.5045, 0.3425], ["Si", 0.5024, 0.2466, 0.3445], ["Ge", 0.7453, 0.0018, 0.3453], ["Si", 0.5025, 0.7511, 0.3454], ["Ge", 0.7424, 0.4987, 0.3436], ["Si", 0.1223, 0.125, 0.3003], ["Ge", 0.3778, 0.375, 0.3003], ["Si", 0.1223, 0.625, 0.3003], ["Ge", 0.3778, 0.875, 0.3003], ["Si", 0.6223, 0.125, 0.3003], ["Ge", 0.8778, 0.375, 0.3003], ["Si", 0.6223, 0.625, 0.3003], ["Ge", 0.8778, 0.875, 0.3003], ["Si", 0.0027, 0.0, 0.2574], ["Ge", 0.2472, 0.25, 0.2574], ["Si", 0.0027, 0.5, 0.2574], ["Ge", 0.2472, 0.75, 0.2574], ["Si", 0.5027, 0.0, 0.2574], ["Ge", 0.7472, 0.25, 0.2574], ["Si", 0.5027, 0.5, 0.2574], ["Ge", 0.7472, 0.75, 0.2574], ["Si", 0.1223, 0.375, 0.2145], ["Ge", 0.3778, 0.125, 0.2145], ["Si", 0.1223, 0.875, 0.2145], ["Ge", 0.3778, 0.625, 0.2145], ["Si", 0.6223, 0.375, 0.2145], ["Ge", 0.8778, 0.125, 0.2145], ["Si", 0.6223, 0.875, 0.2145], ["Ge", 0.8778, 0.625, 0.2145], ["Si", 0.0027, 0.25, 0.1716], ["Ge", 0.2472, 0.0, 0.1716], ["Si", 0.0027, 0.75, 0.1716], ["Ge", 0.2472, 0.5, 0.1716], ["Si", 0.5027, 0.25, 0.1716], ["Ge", 0.7472, 0.0, 0.1716], ["Si", 0.5027, 0.75, 0.1716], ["Ge", 0.7472, 0.5, 0.1716], ["Si", 0.1223, 0.125, 0.1287], ["Ge", 0.3778, 0.375, 0.1287], ["Si", 0.1223, 0.625, 0.1287], ["Ge", 0.3778, 0.875, 0.1287], ["Si", 0.6223, 0.125, 0.1287], ["Ge", 0.8778, 0.375, 0.1287], ["Si", 0.6223, 0.625, 0.1287], ["Ge", 0.8778, 0.875, 0.1287], ["Si", 0.001, 0.0067, 0.0879], ["Ge", 0.247, 0.2468, 0.0842], ["Si", 0.0096, 0.4958, 0.0846], ["Ge", 0.2489, 0.7452, 0.0855], ["Si", 0.506, 0.9987, 0.0847], ["Ge", 0.7493, 0.2446, 0.0859], ["Si", 0.5064, 0.5009, 0.0853], ["Ge", 0.745, 0.7445, 0.0852], ["Si", 0.1166, 0.3602, 0.039], ["Ge", 0.388, 0.1303, 0.0418], ["Si", 0.1228, 0.8837, 0.0481], ["Ge", 0.3795, 0.6195, 0.0418], ["Si", 0.6259, 0.3708, 0.0438], ["Ge", 0.8934, 0.1365, 0.0425], ["Si", 0.6161, 0.8635, 0.0413], ["Ge", 0.8814, 0.6219, 0.0438], ["Si", 0.9922, 0.2576, 0.9825], ["Ge", 0.2686, 0.9839, 0.0031], ["Si", 0.9869, 0.7759, 0.0085], ["Ge", 0.2728, 0.4677, 0.9998], ["Si", 0.4921, 0.2712, 0.9981], ["Ge", 0.7725, 0.9795, 0.0079], ["Si", 0.4692, 0.7642, 0.9968], ["Ge", 0.7827, 0.4641, 0.0021], ["O", 0.5346, 0.1576, 0.6589], ["O", 0.8604, 0.738, 0.6023], ["Ti", 0.562, 0.0255, 0.7749], ["Ti", 0.1291, 0.0257, 0.8192], ["O", 0.4746, 0.1742, 0.7887], ["O", 0.401, 0.905, 0.6477], ["O", 0.548, 0.561, 0.4666], ["O", 0.1846, 0.245, 0.4704], ["Ti", 0.9578, 0.0167, 0.651], ["O", 0.5062, 0.7021, 0.9538], ["O", 0.7817, 0.3461, 0.6628], ["O", 0.1646, 0.8824, 0.8421], ["O", 0.0267, 0.598, 0.9125], ["O", 0.5448, 0.4483, 0.6738], ["O", 0.6158, 0.3231, 0.6063], ["O", 0.7286, 0.1394, 0.5572], ["O", 0.8357, 0.0143, 0.6085], ["O", 0.6509, 0.8699, 0.622], ["O", 0.8654, 0.7777, 0.9031], ["O", 0.6128, 0.575, 0.738], ["Ti", 0.7291, 0.7809, 0.7831], ["O", 0.1147, 0.2709, 0.9518], ["Ti", 0.1235, 0.1316, 0.5026], ["O", 0.6488, 0.6561, 0.8095], ["Ti", 0.7116, 0.4585, 0.9033], ["O", 0.9703, 0.1415, 0.525], ["O", 0.5864, 0.8347, 0.8846], ["O", 0.0274, 0.4805, 0.625], ["O", 0.4522, 0.5204, 0.7967], ["O", 0.7452, 0.6285, 0.5427], ["O", 0.1451, 0.2931, 0.561], ["O", 0.5009, 0.9489, 0.8199], ["Ti", 0.878, 0.9301, 0.9227], ["Ti", 0.114, 0.5765, 0.6647], ["O", 0.9739, 0.0745, 0.815], ["O", 0.7099, 0.117, 0.7954], ["O", 0.3318, 0.1249, 0.612], ["O", 0.0765, 0.9359, 0.6817], ["O", 0.3898, 0.6859, 0.8652], ["O", 0.5783, 0.5373, 0.8871], ["O", 0.3713, 0.9377, 0.8894], ["O", 0.3605, 0.8765, 0.443], ["O", 0.0507, 0.0755, 0.6045], ["O", 0.8603, 0.8786, 0.6785], ["Ti", 0.2093, 0.3252, 0.6996], ["Ti", 0.1826, 0.1819, 0.6013], ["O", 0.0755, 0.0175, 0.4645], ["O", 0.857, 0.7442, 0.7516], ["Si", 0.9226, 0.6541, 0.8826], ["O", 0.9575, 0.7326, 0.5263], ["O", 0.3902, 0.3657, 0.982], ["Si", 0.5935, 0.5382, 0.786], ["O", 0.6436, 0.8894, 0.7548], ["O", 0.5262, 0.9965, 0.5632], ["Ti", 0.6254, 0.2764, 0.5558], ["Ti", 0.6161, 0.3048, 0.6648], ["O", 0.8891, 0.3607, 0.9788], ["Ti", 0.1878, 0.9611, 0.7249], ["O", 0.6476, 0.2618, 0.723], ["O", 0.2482, 0.0756, 0.5346], ["Ti", 0.4195, 0.0836, 0.533], ["O", 0.9244, 0.2887, 0.5959], ["Ti", 0.0857, 0.6414, 0.5073], ["O", 0.7959, 0.8819, 0.8217], ["O", 0.8779, 0.8806, 0.4424], ["O", 0.1539, 0.2711, 0.6475], ["O", 0.0342, 0.9525, 0.9133], ["Ti", 0.7166, 0.2774, 0.77], ["Ti", 0.9329, 0.3229, 0.6546], ["O", 0.3572, 0.2965, 0.7197], ["Ti", 0.3409, 0.7683, 0.67], ["O", 0.8782, 0.2942, 0.7615], ["O", 0.4601, 0.6669, 0.6828], ["Si", 0.8332, 0.7418, 0.5526], ["O", 0.8908, 0.8695, 0.9846], ["O", 0.0159, 0.4796, 0.7777], ["Ti", 0.6695, 0.1438, 0.9205], ["Ti", 0.0442, 0.4271, 0.5705], ["O", 0.045, 0.5356, 0.4661], ["Si", 0.5048, 0.949, 0.8697], ["O", 0.827, 0.5454, 0.8779], ["O", 0.0625, 0.9018, 0.7586], ["O", 0.4741, 0.2327, 0.5382], ["O", 0.1984, 0.5144, 0.8419], ["O", 0.7577, 0.8654, 0.5426], ["O", 0.3734, 0.3884, 0.4451], ["Ti", 0.9714, 0.8144, 0.7196], ["O", 0.2064, 0.7568, 0.9164], ["O", 0.9375, 0.1594, 0.6734], ["Ti", 0.5202, 0.6876, 0.897], ["O", 0.2794, 0.8322, 0.7177], ["O", 0.2229, 0.486, 0.6921], ["Ti", 0.0902, 0.5911, 0.8088], ["O", 0.4623, 0.0363, 0.7291], ["O", 0.1961, 0.7273, 0.4786], ["O", 0.6659, 0.4146, 0.7962], ["O", 0.8082, 0.5398, 0.4716], ["O", 0.032, 0.6778, 0.6989], ["O", 0.222, 0.6688, 0.788], ["Ti", 0.6832, 0.9688, 0.5777], ["Si", 0.5765, 0.5823, 0.6897], ["Ti", 0.7628, 0.778, 0.6453], ["O", 0.7363, 0.0104, 0.9548], ["O", 0.123, 0.2821, 0.7473], ["O", 0.2661, 0.0927, 0.6963], ["O", 0.7156, 0.5117, 0.9558], ["O", 0.955, 0.1322, 0.9553], ["O", 0.163, 0.0993, 0.8713], ["Si", 0.9998, 0.3635, 0.7486], ["O", 0.2343, 0.0618, 0.776], ["Si", 0.1394, 0.6448, 0.9388], ["O", 0.999, 0.4074, 0.7], ["Ti", 0.8228, 0.0362, 0.8287], ["O", 0.2183, 0.0273, 0.9519], ["Ti", 0.4018, 0.065, 0.6599], ["Ti", 0.1049, 0.1222, 0.9258], ["Ti", 0.8972, 0.1421, 0.5733], ["O", 0.3704, 0.8681, 0.9877], ["O", 0.6915, 0.6469, 0.6674], ["O", 0.692, 0.3946, 0.5246], ["O", 0.7138, 0.29, 0.9006], ["Ti", 0.329, 0.5969, 0.8225], ["O", 0.9149, 0.4633, 0.5384], ["O", 0.2182, 0.686, 0.6437], ["O", 0.571, 0.2028, 0.9632], ["Ti", 0.3629, 0.1577, 0.7506], ["O", 0.1383, 0.5499, 0.5497], ["O", 0.4739, 0.048, 0.4799], ["O", 0.9028, 0.3528, 0.4361], ["Si", 0.7838, 0.5049, 0.5199], ["O", 0.5637, 0.0743, 0.8866], ["O", 0.0806, 0.7042, 0.98], ["O", 0.9825, 0.6814, 0.8383], ["O", 0.2298, 0.5391, 0.9526], ["Ti", 0.2132, 0.9058, 0.8948], ["O", 0.8113, 0.0493, 0.8854]]}, "structure_after_r2scan": {"lattice_angstrom": [[11.106, 0.0, 0.0], [0.0, 11.106, 0.0], [0.0, 0.0, 32.363]], "sites_fractional": [["Si", 0.9851, 0.9757, 0.4252], ["Ge", 0.2735, 0.2903, 0.4252], ["Si", 0.95, 0.5164, 0.4394], ["Ge", 0.2696, 0.7753, 0.4278], ["Si", 0.471, 0.9915, 0.4271], ["Ge", 0.7487, 0.2546, 0.4403], ["Si", 0.494, 0.4817, 0.4321], ["Ge", 0.7682, 0.7901, 0.4169], ["Si", 0.1096, 0.364, 0.3853], ["Ge", 0.3775, 0.1357, 0.3846], ["Si", 0.121, 0.8712, 0.384], ["Ge", 0.3812, 0.6202, 0.3894], ["Si", 0.624, 0.3671, 0.3893], ["Ge", 0.8738, 0.1326, 0.3903], ["Si", 0.6062, 0.8869, 0.384], ["Ge", 0.8742, 0.6281, 0.3836], ["Si", 0.9977, 0.2404, 0.3417], ["Ge", 0.2465, 0.0034, 0.3433], ["Si", 0.0048, 0.7492, 0.3412], ["Ge", 0.2399, 0.5031, 0.3455], ["Si", 0.5084, 0.2526, 0.3425], ["Ge", 0.7511, 0.0048, 0.3444], ["Si", 0.4978, 0.7451, 0.3434], ["Ge", 0.7407, 0.4955, 0.3441], ["Si", 0.1223, 0.125, 0.3003], ["Ge", 0.3778, 0.375, 0.3003], ["Si", 0.1223, 0.625, 0.3003], ["Ge", 0.3778, 0.875, 0.3003], ["Si", 0.6223, 0.125, 0.3003], ["Ge", 0.8778, 0.375, 0.3003], ["Si", 0.6223, 0.625, 0.3003], ["Ge", 0.8778, 0.875, 0.3003], ["Si", 0.0027, 0.0, 0.2574], ["Ge", 0.2472, 0.25, 0.2574], ["Si", 0.0027, 0.5, 0.2574], ["Ge", 0.2472, 0.75, 0.2574], ["Si", 0.5027, 0.0, 0.2574], ["Ge", 0.7472, 0.25, 0.2574], ["Si", 0.5027, 0.5, 0.2574], ["Ge", 0.7472, 0.75, 0.2574], ["Si", 0.1223, 0.375, 0.2145], ["Ge", 0.3778, 0.125, 0.2145], ["Si", 0.1223, 0.875, 0.2145], ["Ge", 0.3778, 0.625, 0.2145], ["Si", 0.6223, 0.375, 0.2145], ["Ge", 0.8778, 0.125, 0.2145], ["Si", 0.6223, 0.875, 0.2145], ["Ge", 0.8778, 0.625, 0.2145], ["Si", 0.0027, 0.25, 0.1716], ["Ge", 0.2472, 0.0, 0.1716], ["Si", 0.0027, 0.75, 0.1716], ["Ge", 0.2472, 0.5, 0.1716], ["Si", 0.5027, 0.25, 0.1716], ["Ge", 0.7472, 0.0, 0.1716], ["Si", 0.5027, 0.75, 0.1716], ["Ge", 0.7472, 0.5, 0.1716], ["Si", 0.1223, 0.125, 0.1287], ["Ge", 0.3778, 0.375, 0.1287], ["Si", 0.1223, 0.625, 0.1287], ["Ge", 0.3778, 0.875, 0.1287], ["Si", 0.6223, 0.125, 0.1287], ["Ge", 0.8778, 0.375, 0.1287], ["Si", 0.6223, 0.625, 0.1287], ["Ge", 0.8778, 0.875, 0.1287], ["Si", 0.0009, 0.0061, 0.0875], ["Ge", 0.2448, 0.2508, 0.0849], ["Si", 0.0067, 0.4997, 0.0852], ["Ge", 0.2482, 0.7462, 0.0859], ["Si", 0.5042, 0.001, 0.085], ["Ge", 0.7483, 0.2452, 0.0871], ["Si", 0.5048, 0.5028, 0.0858], ["Ge", 0.7426, 0.7479, 0.0864], ["Si", 0.1176, 0.3693, 0.0396], ["Ge", 0.3861, 0.1353, 0.0425], ["Si", 0.122, 0.8811, 0.0469], ["Ge", 0.3801, 0.624, 0.0416], ["Si", 0.625, 0.372, 0.0453], ["Ge", 0.8924, 0.1397, 0.0431], ["Si", 0.6172, 0.8677, 0.0415], ["Ge", 0.8767, 0.6265, 0.0448], ["Si", 0.9909, 0.2677, 0.9876], ["Ge", 0.2687, 0.9877, 0.0055], ["Si", 0.9826, 0.7756, 0.0079], ["Ge", 0.2734, 0.474, 0.9999], ["Si", 0.491, 0.2765, 0.9991], ["Ge", 0.7723, 0.9857, 0.0094], ["Si", 0.4703, 0.7718, 0.9984], ["Ge", 0.7779, 0.468, 0.0044], ["O", 0.5383, 0.1786, 0.666], ["O", 0.8686, 0.7413, 0.5968], ["Ti", 0.5825, 0.0247, 0.7762], ["Ti", 0.1413, 0.0431, 0.8259], ["O", 0.5213, 0.2002, 0.7888], ["O", 0.4176, 0.9324, 0.6513], ["O", 0.57, 0.5521, 0.4643], ["O", 0.1994, 0.2388, 0.471], ["Ti", 0.9728, 0.0285, 0.6523], ["O", 0.5047, 0.7102, 0.9546], ["O", 0.7767, 0.3389, 0.6506], ["O", 0.1655, 0.8979, 0.8485], ["O", 0.0564, 0.6244, 0.9007], ["O", 0.5582, 0.4807, 0.6705], ["O", 0.5824, 0.3212, 0.6047], ["O", 0.7559, 0.1626, 0.5595], ["O", 0.862, 0.0253, 0.6062], ["O", 0.6731, 0.888, 0.6191], ["O", 0.8743, 0.7919, 0.9045], ["O", 0.6419, 0.5821, 0.7385], ["Ti", 0.7589, 0.7903, 0.7876], ["O", 0.1137, 0.2849, 0.9553], ["Ti", 0.1525, 0.1122, 0.499], ["O", 0.6719, 0.6673, 0.8106], ["Ti", 0.7099, 0.4703, 0.9061], ["O", 0.0199, 0.1527, 0.5307], ["O", 0.5846, 0.8399, 0.8832], ["O", 0.0648, 0.5216, 0.6267], ["O", 0.457, 0.5701, 0.7915], ["O", 0.7832, 0.6495, 0.5264], ["O", 0.1877, 0.3356, 0.5735], ["O", 0.5025, 0.9661, 0.8204], ["Ti", 0.884, 0.9454, 0.925], ["Ti", 0.1466, 0.6001, 0.668], ["O", 0.988, 0.0945, 0.8185], ["O", 0.7254, 0.1167, 0.7932], ["O", 0.3273, 0.1572, 0.6236], ["O", 0.0955, 0.9656, 0.6861], ["O", 0.3771, 0.6929, 0.8671], ["O", 0.5818, 0.5543, 0.8866], ["O", 0.3766, 0.9518, 0.8908], ["O", 0.3687, 0.8971, 0.4403], ["O", 0.0713, 0.0919, 0.6095], ["O", 0.8844, 0.8873, 0.6754], ["Ti", 0.209, 0.3279, 0.7126], ["Ti", 0.1835, 0.2195, 0.6128], ["O", 0.0743, 0.0132, 0.4629], ["O", 0.8788, 0.7642, 0.7512], ["Si", 0.9266, 0.6694, 0.8826], ["O", 0.9896, 0.7686, 0.5263], ["O", 0.3901, 0.3707, 0.9819], ["Si", 0.6019, 0.5593, 0.7862], ["O", 0.6611, 0.8892, 0.7585], ["O", 0.5543, 0.0173, 0.5578], ["Ti", 0.6372, 0.2887, 0.5559], ["Ti", 0.6174, 0.329, 0.6625], ["O", 0.8857, 0.3688, 0.9798], ["Ti", 0.202, 0.9882, 0.7315], ["O", 0.6531, 0.3023, 0.7223], ["O", 0.295, 0.0648, 0.5231], ["Ti", 0.4593, 0.0896, 0.5196], ["O", 0.963, 0.3027, 0.5998], ["Ti", 0.1115, 0.6711, 0.5072], ["O", 0.8168, 0.8985, 0.8249], ["O", 0.873, 0.8884, 0.4411], ["O", 0.1347, 0.2892, 0.6608], ["O", 0.0397, 0.9681, 0.9159], ["Ti", 0.6898, 0.2899, 0.7736], ["Ti", 0.9325, 0.3196, 0.659], ["O", 0.3515, 0.3239, 0.7413], ["Ti", 0.3691, 0.7972, 0.677], ["O", 0.8575, 0.3141, 0.7724], ["O", 0.4926, 0.7032, 0.6914], ["Si", 0.8568, 0.761, 0.5467], ["O", 0.8911, 0.8769, 0.9854], ["O", 0.0051, 0.5047, 0.7756], ["Ti", 0.6736, 0.1551, 0.9221], ["Ti", 0.0811, 0.4631, 0.574], ["O", 0.0588, 0.5808, 0.4631], ["Si", 0.5089, 0.96, 0.8706], ["O", 0.8375, 0.5552, 0.8875], ["O", 0.0778, 0.9245, 0.7616], ["O", 0.5066, 0.242, 0.5252], ["O", 0.202, 0.5174, 0.8351], ["O", 0.7793, 0.8849, 0.5392], ["O", 0.3794, 0.3936, 0.4455], ["Ti", 0.9922, 0.8355, 0.7202], ["O", 0.2171, 0.7787, 0.9273], ["O", 0.9268, 0.1624, 0.6777], ["Ti", 0.5125, 0.6973, 0.8981], ["O", 0.2963, 0.8615, 0.7229], ["O", 0.2128, 0.4884, 0.7013], ["Ti", 0.0827, 0.6041, 0.8097], ["O", 0.4732, 0.0502, 0.7336], ["O", 0.224, 0.7534, 0.4804], ["O", 0.6465, 0.4277, 0.8011], ["O", 0.8386, 0.4828, 0.4695], ["O", 0.0588, 0.7036, 0.6996], ["O", 0.208, 0.6952, 0.7907], ["Ti", 0.7083, 0.9877, 0.5749], ["Si", 0.6007, 0.6054, 0.6915], ["Ti", 0.7829, 0.7917, 0.6413], ["O", 0.7399, 0.0222, 0.9561], ["O", 0.0936, 0.2985, 0.7506], ["O", 0.2773, 0.1342, 0.7063], ["O", 0.701, 0.5136, 0.959], ["O", 0.9586, 0.1429, 0.9581], ["O", 0.1737, 0.1177, 0.8756], ["Si", 0.97, 0.3816, 0.7519], ["O", 0.254, 0.0828, 0.784], ["Si", 0.1444, 0.6563, 0.9388], ["O", 0.9498, 0.4184, 0.7035], ["Ti", 0.8364, 0.055, 0.8307], ["O", 0.2231, 0.0397, 0.9542], ["Ti", 0.4085, 0.0894, 0.6677], ["Ti", 0.108, 0.14, 0.9294], ["Ti", 0.926, 0.1606, 0.5748], ["O", 0.376, 0.8792, 0.9888], ["O", 0.7145, 0.6659, 0.6672], ["O", 0.718, 0.4175, 0.5363], ["O", 0.7151, 0.3021, 0.9018], ["Ti", 0.3246, 0.6179, 0.8203], ["O", 0.9469, 0.4845, 0.541], ["O", 0.2624, 0.7012, 0.6496], ["O", 0.5704, 0.209, 0.9637], ["Ti", 0.3852, 0.1762, 0.7604], ["O", 0.17, 0.579, 0.5487], ["O", 0.526, 0.0522, 0.4686], ["O", 0.9945, 0.3914, 0.4179], ["Si", 0.8171, 0.5088, 0.519], ["O", 0.5725, 0.0831, 0.8867], ["O", 0.053, 0.6904, 0.9759], ["O", 0.9568, 0.6893, 0.8342], ["O", 0.2312, 0.5478, 0.9525], ["Ti", 0.2196, 0.922, 0.9017], ["O", 0.8187, 0.0656, 0.8873]]}, "definitions": "The barrier for holes is the channel's valence edge less the insulator's, and that for electrons is the insulator's conduction edge less the channel's. By our own rule, the glass's valence edge passes over one filled level for every 20 anions, which in oxides usually puts it 0.2 to 0.7 eV under the highest, and with nitrogen can put it further. Its conduction edge passes over up to as many empty levels that are spread over fewer than ten atoms.", "run_times": ["r²SCAN and HSE06 on the channel's crystal in our DFT code (8 atoms): 40 s on 16 vCPUs (AMD EPYC).", "melt, quench and vibrations of the glass with PET-MAD, 6 runs (105 atoms): 2,420 to 3,205 s each on 4 vCPUs (AMD EPYC).", "r²SCAN relaxation of the glass in our DFT code, 6 runs (105 atoms): 201 to 1,240 s each on 16 vCPUs (AMD EPYC, Intel Xeon).", "levels of the glass in our DFT code, once with HSE06 and twice with dielectric-dependent PBE0, 6 runs (105 atoms): 332 to 901 s each on 16 vCPUs (AMD EPYC, Intel Xeon).", "melt and quench of the insulator on the channel with PET-MAD, 10 runs (224 atoms): 943 to 1,345 s each on 16 vCPUs (AMD EPYC).", "r²SCAN relaxation of the stack in our DFT code, 10 runs (224 atoms): 167 to 336 s each on 16 vCPUs (AMD EPYC)."]}